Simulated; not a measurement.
{"formula": "Li2Mg3MnO6", "space_group": "C2/m", "property": "magnetocrystalline anisotropy and orbital moments", "method": {"name": "r²SCAN with spin–orbit coupling, in the projected form, by second variation", "program": "dft", "known_error": "On insulators with first-row d³ or high-spin d⁵ ions in our tests, it missed the measured anisotropy by up to 0.35 meV per magnetic atom. On eight of those in the DFT code, second variation missed by up to 0.13 meV, which was half of that crystal's measured value, and gave the wrong sign for one with a tiny anisotropy. r²SCAN has no unique form for spins that can tilt. On 60 random magnets with small cells, in the DFT code but with older PAW data and coarser k-meshes, the spin–orbit part in its multicollinear form, which we trust less, differed from the projected form's by a median of 21%, and had the other sign for 6. In the projected form, second variation came within 10% of self-consistent runs for 56 of the 58 of those that had both."}, "notes": ["These values belong to the calculated collinear order, which may well not be the real one, and another order would have others.", "The anisotropy is for 0 K, and includes the dipolar energy. We haven't tested the orbital moments against measurements.", "An element's sites are numbered as they come in the structure.", "The remaining notes are on the crystal's structure and ground state.", "In our tests on oxides, the gap in r²SCAN with a U missed measured ones by 0.5 eV on average, and was about as often too wide as too narrow.", "r²SCAN+U can choose the wrong magnetic order, or give one to a crystal that really has none."], "caution": "Some of these results are doubtful; see the notes after them.", "structure": {"cell": {"a": 5.103, "b": 8.76, "c": 5, "beta": 110.5}, "sites": [["Li", "4g", 0, 0.1643, 0], ["Mg", "2c", 0, 0, 0.5], ["Mg", "4h", 0, 0.3302, 0.5], ["Mn", "2b", 0, 0.5, 0], ["O", "4i", 0.2719, 0, 0.2358], ["O", "8j", 0.2365, 0.3446, 0.2494]], "relaxed_in": "r²SCAN+U (U = 1.7 eV on Mn)", "starting_structure": "a calculated one from the Alexandria database"}, "values": {"anisotropy_constant_MJ_per_m3": 0.0081, "anisotropy_energy_meV_per_magnetic_atom": 0.0053, "easy_axis": "b", "hard_axis": "[0.42 0 1]", "direction_is_clear_of_the_known_error": false, "spin_magnetisation_T": 0.33, "orbital_moments_μB": {"spins along b": {"Mn": -0.013, "O1": 0.002}, "spins along [1 0 −0.10]": {"Mn": -0.014, "O1": 0.0}}}, "ground_state": {"method": "r²SCAN+U", "program": "dft", "energy_above_hull_meV_per_atom": 45, "magnetic_order": "ferromagnetic", "kind_of_order_is_decided_in_this_method": false}, "notes_on_the_results": {"notes": ["Spin–orbit coupling is added to the collinear state by second variation. In r²SCAN the spin moments within atomic spheres are Mn 2.56 μB. This calculation leaves out the U, so its moments and gap differ from the ground state's. Without spin–orbit coupling, and on a rough k-mesh, the gap is about 2.2 eV.", "The easiest direction comes out as b. Spins along [1 0 −0.10] cost 0.0053 meV per magnetic atom more, and along [0.42 0 1], the hardest, 0.0343. The barrier between the first two is K = 0.0081 MJ/m³, to within about 0.0001 from the k-points and their smearing. K is less than semilocal functionals usually miss by in an insulator, so which direction is easier isn't settled.", "In meV per magnetic atom, the energy along [1 0 −0.10] less that along b is made of +0.0077 from spin–orbit coupling in second variation and −0.0024 from the dipolar fields between the atoms (without a sample's shape). Half the change in each element's spin–orbit energy is Li +0.0000, Mg +0.0000, Mn +0.0040, O +0.0034. That splits what two elements cause together equally between them, and would add up to the first part if second order were exact.", "Orbital moments are means over a site's atoms, projected on orthogonalised (Löwdin) atomic orbitals, in second variation, and positive where parallel to the atom's spin.", "The anisotropy field 2|K|/M would be 0.061 T and the hardness 0.30, but no field, magnetic hardness or energy product is given as a value, since K's sign isn't settled.", "The dipolar part is summed over the spin density of the run without spin–orbit coupling. It leaves out each atom's field on itself, taking an atom to be all the points that lie nearest to it. With touching spheres as the atoms, it would be −0.0013 meV per magnetic atom, in place of −0.0024.", "In its projected form, r²SCAN sees the spin density only along the direction that is being tested, so a tilt of the spins away from that direction has no exchange field.", "The finest k-mesh has 800 points, with a smearing of 0.05 eV. The directions are compared by their free energies at that smearing. The PAW data and the cutoff, of 594 eV, are the defaults of the DFT code.", "The remaining notes are on the crystal's structure and ground state.", "The magnetic order is undecided, since the lowest states are too close to rank with confidence.", "The gap depends on the order: in r²SCAN+U and on the same k-points, another state, with opposed spins and no net moment, has a gap that is 0.45 eV wider."]}, "run_times": {"this_property": ["r²SCAN single point (12 atoms, 100 k-points, spin-polarised): 14 s on 4 vCPUs (Intel Xeon).", "NumPy and SciPy, dipolar sum over the spin density: 6 s on 4 vCPUs (Intel Xeon).", "r²SCAN single point with force-theorem magnetic anisotropy, continued from the converged state (12 atoms, 100 k-points, 800-point k-mesh for the non-self-consistent bands, spin-polarised): 1.8 min on 4 vCPUs (Intel Xeon).", "Together these used 8.5 vCPU-minutes."]}}